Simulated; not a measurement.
{"formula": "MnB4", "space_group": "P2_1/c", "property": "the elastic constants, and the bulk, shear and Young's moduli", "method": {"name": "small strains, starting from the crystal as relaxed in PBE", "program": "our DFT code", "run_in": "PBE", "as_run": ["Our DFT code strained the relaxed crystal, in PBE."], "in_general": "The cell is strained slightly along each independent direction, its atoms are relaxed, and the elastic constants are read from the stresses, in the ground state's own method and magnetic order. The moduli are Hill's means for a dense polycrystal at 0 K. They say how a perfect crystal gives at first, and nothing of when it yields or breaks. Our DFT code, VASP or ABINIT gives the forces and stresses, and our own scripts fit the constants to them. Outside our DFT code they also relax the atoms, and they correct VASP's stress for its cutoff."}, "notes": ["Our DFT code strained the relaxed crystal, in PBE."], "structure": {"cell": {"a": 5.434, "b": 5.352, "c": 5.467, "beta": 114.77}, "sites": [["Mn", "4e", 0.2293, 0.0005, 0.2229], ["B", "4e", 0.1356, 0.6862, 0.3616], ["B", "4e", 0.1707, 0.1305, 0.8245], ["B", "4e", 0.3372, 0.6305, 0.1577], ["B", "4e", 0.3705, 0.1806, 0.6252]], "relaxed_in": "PBE", "starting_structure": "a calculated one from the Materials Project"}, "values": {"bulk_modulus_in_GPa": 275, "shear_modulus_in_GPa": 240, "Young's_modulus_in_GPa": 557}, "notes_on_the_results": {"notes": ["Elastic constants in GPa (atoms relaxed under strains of about 2%, x along a and y in the plane of a and b): C₁₁ = 524, C₁₂ = 88.5, C₁₃ = 103, C₂₂ = 887, C₂₃ = 104, C₃₃ = 532, C₄₄ = 237, C₅₅ = 206, C₆₆ = 231, C₁₅ = 14.1, C₂₅ = 1.4, C₃₅ = −11.4, C₄₆ = −5.7.", "A polycrystal, by Hill's mean: bulk modulus 275 GPa, shear modulus 240 GPa, Young's modulus 557 GPa, Poisson's ratio 0.16."]}, "run_times": {"this_calculation": ["Our DFT code, PBE relaxation in a fixed cell for the elastic constants, 8 runs (20 atoms, 13×13×13 k-mesh): from 62 s to 5.0 min (both of those: 6 steps) on 16 vCPUs, summing to 22 min."]}}